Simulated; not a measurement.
{"formula": "BaRhSb", "space_group": "P2_1/c", "property": "Mössbauer parameters", "of": {"nucleus": "121Sb"}, "method": {"name": "r²SCAN+rVV10", "program": "dft", "known_error": "In our tests its isomer shifts missed 16 measured ones by 0.5 mm/s on average, and its quadrupole couplings missed 83 measured ones of various elements, three of them Sb's, by 10% in the median."}, "notes": ["The parameters are for atoms at rest. Velocities are for the γ ray of 37.13 keV. The coupling is eQVzz, for the ground level's tabulated quadrupole moment Q of −543 mb (Stone, IAEA, INDC(NDS)-0833, 2021).", "The isomer shift is against InSb, from the density at the nucleus by a straight line that is fitted to the measured shifts of 16 sites. In our tests that line put InSb itself at +0.47 mm/s, and not at zero. How well it ranks similar crystals hasn't been tested.", "Spin–orbit coupling is left out, which can move the gradients at and beside Sb. In our tests it moved some heavy elements' by next to nothing, and Bi's in Bi₂Se₃ by over half.", "Where the asymmetry is near 1, the signs and Vzz's axis say little."], "caution": "The crystal's structure or ground state is in some doubt; see the notes after the results.", "values": {"sites": {"Sb": {"isomer_shift_mm_per_s": 1.24, "quadrupole_coupling_mm_per_s": -6.78, "Vzz_1e21_V_per_m2": 15.5, "asymmetry": 0.94, "Vzz_axis": "at 74° to its shortest bond (to Rh)"}}}, "structure": {"cell": {"a": 6.761, "b": 6.975, "c": 8.377, "beta": 121.75}, "sites": [["Ba", "4e", 0.2071, 0.1383, 0.4117], ["Rh", "4e", 0.386, 0.6049, 0.3269], ["Sb", "4e", 0.2778, 0.6355, 0.5785]], "relaxed_in": "r²SCAN+rVV10", "starting_structure": "a guess, made by putting other elements into another crystal's structure, and relaxing or resizing it with learned potentials"}, "ground_state": {"method": "r²SCAN+rVV10", "program": "dft", "energy_above_hull_meV_per_atom": 0, "magnetic_order": "none"}, "notes_on_the_results": {"notes": ["By Löwdin's projections, Sb's valence shell holds 1.51 s and 3.49 p electrons, of which the p orbital along the axis of Vzz holds 1.10 electrons, and the two across it 1.20 each on average. These counts move charge from anions to cations, so they compare only between sites with like neighbours, and to about 0.03 electron. In our tests an imbalance of under 0.2 electron followed the gradient poorly. In a few test crystals an s electron was worth about −19 mm/s of shift, and a p electron +1.", "The remaining notes are on the crystal's structure and ground state.", "Learned potentials relaxed some other structures of this formula and put them higher, and DFT didn't calculate them, so one may still be lower."]}, "run_times": {"this_property": ["r²SCAN+rVV10 single point with electric field gradients, 2 runs (12 atoms): 24 s (280 k-points) and 43 s (560 k-points) on 16 vCPUs (Intel Xeon).", "r²SCAN+rVV10 single point (12 atoms, 280 k-points): 44 s on 16 vCPUs (Intel Xeon).", "Together these used 30 vCPU-minutes."]}}